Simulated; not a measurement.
{"material": "amorphous Si₀.₆Ti₀.₄O₁.₇₁N₀.₁₉ on 4H-SiC", "family": "amorphous insulators on GaN and silicon carbide", "design": {"channel": "4H-SiC", "host": "Si", "guest": "Ti", "share": 0.4, "nitrogen": 0.1}, "what": "one periodic stack of amorphous Si₀.₆Ti₀.₄O₁.₇₁N₀.₁₉ and 4H-SiC(0001), with two interfaces", "formula": "Ti14C120H24N8O70Si141", "method": "Quenched from the melt with the learned potential PET-MAD, and partly relaxed in r²SCAN with the channel's inner planes held. The barriers use this stack's line-up, HSE06 edges for the channel, and dielectric-dependent PBE0 edges for the vibrating glass. The channel is two mirrored halves, whose backs are capped with hydrogen and face each other across a gap.", "check_against_measurements": {"summary": "Barriers for holes were compared with 18 photoemission values from three groups, mostly of simple oxides on GaN. A change of insulator within one group's values was 0.63 eV off, against 1.03 eV for predicting no change, but among the metal oxides alone it was hardly better than predicting no change. Barriers for electrons failed the same check (1.6 eV off, no better than no change), and oxynitrides, the interface's own dipole and the other properties are unchecked.", "properties": {"barrier for holes": {"bar": "missed, with an error in a change of 0.63 eV, where 0.5 was allowed and predicting no change gives 1.03", "least_change_taken_as_resolved": "0.65 eV"}}, "failed": {"barrier for electrons": "an error in a change of 1.63 eV, against a bar of 0.50 and 1.60 for predicting no change"}}, "known_limit": "Against 12 measured cases on GaN and SiC, ten of this method's conduction edges were within about 0.8 eV, as often high as low. MgO's was about 3 eV too low, and that of an oxide of Al and Ti 1.5 eV too high. So a change in the barrier for electrons between insulators was no better than predicting none.", "caveats": ["By our own rule, a cell is partly crystallised if its cations' strongest Bragg peak is over half a perfect crystal's. Glassy ones have 0.15 to 0.4 of it, and some lie between.", "The hybrid's gaps of these glasses can miss those of real films by about 2 eV either way. Silica's is 9.9 eV against a measured 8.9 (Afanas'ev and Stesmans, 2000), and MgO's barriers on GaN are 2.3 eV for holes and 0.1 for electrons, against a measured 1.2 and 2.8 (Supardan and colleagues, 2019)."], "against_photoemission": "This very pair wasn't compared. In the check's SiO₂ on 4H-SiC, the insulator's conduction edge over the channel's valence edge is 0.13 eV above one group's measured value, and the barrier for holes is 0.88 eV above one group's measured value. Nitrogen moves the valence edge, and this design may miss by another amount.", "quench_ps": 13.8, "partly_crystallised": false, "strongest_bragg_peak_of_the_cations": 0.183, "barriers_ev": {"electrons": 0.767, "holes": 2.103}, "r2scan_gap_at_one_k_point_ev": 1.698, "largest_force_left_ev_angstrom": 0.077, "structure_from_learned_potential": {"lattice_angstrom": [[9.228, 5.328, 0.0], [-9.228, 5.328, 0.0], [0.0, 0.0, 44.666]], "sites_fractional": [["Si", 0.9929, 0.5017, 0.6163], ["Si", 0.1634, 0.8499, 0.617], ["Si", 0.9933, 0.0021, 0.6118], ["Si", 0.1696, 0.3393, 0.614], ["Si", 0.3346, 0.6738, 0.6146], ["Si", 0.3339, 0.1744, 0.6117], ["Si", 0.5004, 0.5085, 0.6131], ["Si", 0.6662, 0.8384, 0.6121], ["Si", 0.503, 0.0083, 0.614], ["Si", 0.664, 0.3366, 0.6144], ["Si", 0.8314, 0.6669, 0.6128], ["Si", 0.8327, 0.171, 0.6141], ["C", 0.1643, 0.6749, 0.6041], ["C", 0.3332, 0.005, 0.6001], ["C", 0.1645, 0.1698, 0.5995], ["C", 0.3328, 0.5063, 0.5993], ["C", 0.499, 0.8393, 0.5995], ["C", 0.5003, 0.3411, 0.5993], ["C", 0.6674, 0.6717, 0.5988], ["C", 0.8303, 0.0049, 0.5988], ["C", 0.6681, 0.1727, 0.5993], ["C", 0.8303, 0.5003, 0.5992], ["C", 0.9973, 0.8364, 0.5994], ["C", 0.0012, 0.3383, 0.6012], ["Si", 0.166, 0.6686, 0.5588], ["Si", 0.333, 1.0, 0.5575], ["Si", 0.1664, 0.1673, 0.557], ["Si", 0.3331, 0.5011, 0.5572], ["Si", 0.4996, 0.8344, 0.5573], ["Si", 0.5006, 0.3351, 0.557], ["Si", 0.6667, 0.6672, 0.5568], ["Si", 0.8324, 0.0008, 0.5568], ["Si", 0.6671, 0.1679, 0.5573], ["Si", 0.8326, 0.4992, 0.5573], ["Si", 0.9999, 0.8334, 0.5572], ["Si", 0.0, 0.3345, 0.558], ["C", 0.1667, 0.5, 0.5432], ["C", 0.3333, 0.8333, 0.5432], ["C", 0.1667, 1.0, 0.5432], ["C", 0.3333, 0.3333, 0.5432], ["C", 0.5, 0.6667, 0.5432], ["C", 0.5, 0.1667, 0.5432], ["C", 0.6667, 0.5, 0.5432], ["C", 0.8333, 0.8333, 0.5432], ["C", 0.6667, 1.0, 0.5432], ["C", 0.8333, 0.3333, 0.5432], ["C", 0.0, 0.6667, 0.5432], ["C", 0.0, 0.1667, 0.5432], ["Si", 0.1667, 0.5, 0.5008], ["Si", 0.3333, 0.8333, 0.5008], ["Si", 0.1667, 1.0, 0.5008], ["Si", 0.3333, 0.3333, 0.5008], ["Si", 0.5, 0.6667, 0.5008], ["Si", 0.5, 0.1667, 0.5008], ["Si", 0.6667, 0.5, 0.5008], ["Si", 0.8333, 0.8333, 0.5008], ["Si", 0.6667, 1.0, 0.5008], ["Si", 0.8333, 0.3333, 0.5008], ["Si", 0.0, 0.6667, 0.5008], ["Si", 0.0, 0.1667, 0.5008], ["C", 0.1667, 0.6667, 0.4867], ["C", 0.3333, 0.0, 0.4867], ["C", 0.1667, 0.1667, 0.4867], ["C", 0.3333, 0.5, 0.4867], ["C", 0.5, 0.8333, 0.4867], ["C", 0.5, 0.3333, 0.4867], ["C", 0.6667, 0.6667, 0.4867], ["C", 0.8333, 0.0, 0.4867], ["C", 0.6667, 0.1667, 0.4867], ["C", 0.8333, 0.5, 0.4867], ["C", 0.0, 0.8333, 0.4867], ["C", 0.0, 0.3333, 0.4867], ["Si", 0.1667, 0.6667, 0.4444], ["Si", 0.3333, 0.0, 0.4444], ["Si", 0.1667, 0.1667, 0.4444], ["Si", 0.3333, 0.5, 0.4444], ["Si", 0.5, 0.8333, 0.4444], ["Si", 0.5, 0.3333, 0.4444], ["Si", 0.6667, 0.6667, 0.4444], ["Si", 0.8333, 0.0, 0.4444], ["Si", 0.6667, 0.1667, 0.4444], ["Si", 0.8333, 0.5, 0.4444], ["Si", 0.0, 0.8333, 0.4444], ["Si", 0.0, 0.3333, 0.4444], ["C", 1.0, 0.5, 0.4305], ["C", 0.1667, 0.8333, 0.4305], ["C", 0.0, 0.0, 0.4305], ["C", 0.1667, 0.3333, 0.4305], ["C", 0.3333, 0.6667, 0.4305], ["C", 0.3333, 0.1667, 0.4305], ["C", 0.5, 0.5, 0.4305], ["C", 0.6667, 0.8333, 0.4305], ["C", 0.5, 1.0, 0.4305], ["C", 0.6667, 0.3333, 0.4305], ["C", 0.8333, 0.6667, 0.4305], ["C", 0.8333, 0.1667, 0.4305], ["Si", 1.0, 0.5, 0.3881], ["Si", 0.1667, 0.8333, 0.3881], ["Si", 0.0, 0.0, 0.3881], ["Si", 0.1667, 0.3333, 0.3881], ["Si", 0.3333, 0.6667, 0.3881], ["Si", 0.3333, 0.1667, 0.3881], ["Si", 0.5, 0.5, 0.3881], ["Si", 0.6667, 0.8333, 0.3881], ["Si", 0.5, 1.0, 0.3881], ["Si", 0.6667, 0.3333, 0.3881], ["Si", 0.8333, 0.6667, 0.3881], ["Si", 0.8333, 0.1667, 0.3881], ["C", 0.1667, 0.6667, 0.3739], ["C", 0.3333, 0.0, 0.3739], ["C", 0.1667, 0.1667, 0.3739], ["C", 0.3333, 0.5, 0.3739], ["C", 0.5, 0.8333, 0.3739], ["C", 0.5, 0.3333, 0.3739], ["C", 0.6667, 0.6667, 0.3739], ["C", 0.8333, 0.0, 0.3739], ["C", 0.6667, 0.1667, 0.3739], ["C", 0.8333, 0.5, 0.3739], ["C", 0.0, 0.8333, 0.3739], ["C", 0.0, 0.3333, 0.3739], ["H", 0.1667, 0.6667, 0.35], ["H", 0.3333, 0.0, 0.35], ["H", 0.1667, 0.1667, 0.35], ["H", 0.3333, 0.5, 0.35], ["H", 0.5, 0.8333, 0.35], ["H", 0.5, 0.3333, 0.35], ["H", 0.6667, 0.6667, 0.35], ["H", 0.8333, 0.0, 0.35], ["H", 0.6667, 0.1667, 0.35], ["H", 0.8333, 0.5, 0.35], ["H", 0.0, 0.8333, 0.35], ["H", 0.0, 0.3333, 0.35], ["Si", 0.9985, 0.4987, 0.9995], ["Si", 0.1667, 0.8364, 0.9991], ["Si", 0.9926, 0.9994, 0.9992], ["Si", 0.163, 0.328, 0.999], ["Si", 0.3341, 0.6692, 0.0008], ["Si", 0.3289, 0.165, 0.0007], ["Si", 0.4978, 0.5036, 0.0002], ["Si", 0.6651, 0.8356, 0.0024], ["Si", 0.501, 0.0075, 0.0022], ["Si", 0.6658, 0.3355, 0.0001], ["Si", 0.8266, 0.6628, 0.9985], ["Si", 0.8303, 0.1671, 0.001], ["C", 0.1657, 0.6677, 0.0129], ["C", 0.3308, 0.001, 0.015], ["C", 0.1621, 0.1628, 0.014], ["C", 0.3295, 0.4986, 0.0136], ["C", 0.499, 0.837, 0.0149], ["C", 0.4974, 0.3353, 0.0133], ["C", 0.6644, 0.6676, 0.0146], ["C", 0.8303, 0.0006, 0.0149], ["C", 0.6684, 0.1724, 0.0153], ["C", 0.8326, 0.5008, 0.0136], ["C", 0.9954, 0.8321, 0.0121], ["C", 0.9993, 0.3328, 0.0136], ["Si", 0.1664, 0.6668, 0.056], ["Si", 0.3325, 0.0, 0.0568], ["Si", 0.1657, 0.1657, 0.0563], ["Si", 0.3324, 0.4993, 0.0562], ["Si", 0.4998, 0.8339, 0.0569], ["Si", 0.4995, 0.3339, 0.0562], ["Si", 0.6665, 0.6666, 0.0567], ["Si", 0.8331, 0.0001, 0.0569], ["Si", 0.6674, 0.1682, 0.057], ["Si", 0.8333, 0.5001, 0.0561], ["Si", 0.9991, 0.8331, 0.0555], ["Si", 0.0, 0.3333, 0.0562], ["C", 0.1667, 0.5, 0.0703], ["C", 0.3333, 0.8333, 0.0703], ["C", 0.1667, 1.0, 0.0703], ["C", 0.3333, 0.3333, 0.0703], ["C", 0.5, 0.6667, 0.0703], ["C", 0.5, 0.1667, 0.0703], ["C", 0.6667, 0.5, 0.0703], ["C", 0.8333, 0.8333, 0.0703], ["C", 0.6667, 1.0, 0.0703], ["C", 0.8333, 0.3333, 0.0703], ["C", 0.0, 0.6667, 0.0703], ["C", 0.0, 0.1667, 0.0703], ["Si", 0.1667, 0.5, 0.1127], ["Si", 0.3333, 0.8333, 0.1127], ["Si", 0.1667, 1.0, 0.1127], ["Si", 0.3333, 0.3333, 0.1127], ["Si", 0.5, 0.6667, 0.1127], ["Si", 0.5, 0.1667, 0.1127], ["Si", 0.6667, 0.5, 0.1127], ["Si", 0.8333, 0.8333, 0.1127], ["Si", 0.6667, 1.0, 0.1127], ["Si", 0.8333, 0.3333, 0.1127], ["Si", 0.0, 0.6667, 0.1127], ["Si", 0.0, 0.1667, 0.1127], ["C", 0.1667, 0.6667, 0.1269], ["C", 0.3333, 0.0, 0.1269], ["C", 0.1667, 0.1667, 0.1269], ["C", 0.3333, 0.5, 0.1269], ["C", 0.5, 0.8333, 0.1269], ["C", 0.5, 0.3333, 0.1269], ["C", 0.6667, 0.6667, 0.1269], ["C", 0.8333, 0.0, 0.1269], ["C", 0.6667, 0.1667, 0.1269], ["C", 0.8333, 0.5, 0.1269], ["C", 0.0, 0.8333, 0.1269], ["C", 0.0, 0.3333, 0.1269], ["Si", 0.1667, 0.6667, 0.1691], ["Si", 0.3333, 0.0, 0.1691], ["Si", 0.1667, 0.1667, 0.1691], ["Si", 0.3333, 0.5, 0.1691], ["Si", 0.5, 0.8333, 0.1691], ["Si", 0.5, 0.3333, 0.1691], ["Si", 0.6667, 0.6667, 0.1691], ["Si", 0.8333, 0.0, 0.1691], ["Si", 0.6667, 0.1667, 0.1691], ["Si", 0.8333, 0.5, 0.1691], ["Si", 0.0, 0.8333, 0.1691], ["Si", 0.0, 0.3333, 0.1691], ["C", 1.0, 0.5, 0.1831], ["C", 0.1667, 0.8333, 0.1831], ["C", 0.0, 0.0, 0.1831], ["C", 0.1667, 0.3333, 0.1831], ["C", 0.3333, 0.6667, 0.1831], ["C", 0.3333, 0.1667, 0.1831], ["C", 0.5, 0.5, 0.1831], ["C", 0.6667, 0.8333, 0.1831], ["C", 0.5, 1.0, 0.1831], ["C", 0.6667, 0.3333, 0.1831], ["C", 0.8333, 0.6667, 0.1831], ["C", 0.8333, 0.1667, 0.1831], ["Si", 1.0, 0.5, 0.2255], ["Si", 0.1667, 0.8333, 0.2255], ["Si", 0.0, 0.0, 0.2255], ["Si", 0.1667, 0.3333, 0.2255], ["Si", 0.3333, 0.6667, 0.2255], ["Si", 0.3333, 0.1667, 0.2255], ["Si", 0.5, 0.5, 0.2255], ["Si", 0.6667, 0.8333, 0.2255], ["Si", 0.5, 1.0, 0.2255], ["Si", 0.6667, 0.3333, 0.2255], ["Si", 0.8333, 0.6667, 0.2255], ["Si", 0.8333, 0.1667, 0.2255], ["C", 0.1667, 0.6667, 0.2396], ["C", 0.3333, 0.0, 0.2396], ["C", 0.1667, 0.1667, 0.2396], ["C", 0.3333, 0.5, 0.2396], ["C", 0.5, 0.8333, 0.2396], ["C", 0.5, 0.3333, 0.2396], ["C", 0.6667, 0.6667, 0.2396], ["C", 0.8333, 0.0, 0.2396], ["C", 0.6667, 0.1667, 0.2396], ["C", 0.8333, 0.5, 0.2396], ["C", 0.0, 0.8333, 0.2396], ["C", 0.0, 0.3333, 0.2396], ["H", 0.1667, 0.6667, 0.2636], ["H", 0.3333, 0.0, 0.2636], ["H", 0.1667, 0.1667, 0.2636], ["H", 0.3333, 0.5, 0.2636], ["H", 0.5, 0.8333, 0.2636], ["H", 0.5, 0.3333, 0.2636], ["H", 0.6667, 0.6667, 0.2636], ["H", 0.8333, 0.0, 0.2636], ["H", 0.6667, 0.1667, 0.2636], ["H", 0.8333, 0.5, 0.2636], ["H", 0.0, 0.8333, 0.2636], ["H", 0.0, 0.3333, 0.2636], ["O", 0.0995, 0.3335, 0.8611], ["Si", 0.7462, 0.6865, 0.8687], ["O", 0.865, 0.5248, 0.917], ["O", 0.7193, 0.2509, 0.7076], ["Ti", 0.428, 0.3714, 0.8847], ["O", 0.9915, 0.3834, 0.9084], ["O", 0.5068, 0.534, 0.9627], ["Si", 0.698, 0.1464, 0.8408], ["O", 0.6511, 0.8252, 0.6489], ["O", 0.1607, 0.8249, 0.7336], ["O", 0.2792, 0.9737, 0.8283], ["O", 0.1478, 0.1264, 0.6912], ["Si", 0.5232, 0.9729, 0.8932], ["O", 0.1794, 0.848, 0.9632], ["Ti", 0.3122, 0.8207, 0.8426], ["N", 0.5287, 0.679, 0.7014], ["O", 0.3601, 0.7833, 0.7216], ["Si", 0.2346, 0.4844, 0.8489], ["O", 0.8257, 0.1954, 0.8653], ["N", 0.5155, 0.0369, 0.6524], ["O", 0.0988, 0.0304, 0.8582], ["O", 0.1601, 0.3035, 0.963], ["Si", 0.5614, 0.5459, 0.7143], ["Ti", 0.8134, 0.0253, 0.9369], ["O", 0.9615, 0.4652, 0.8067], ["O", 0.4338, 0.8144, 0.8164], ["O", 0.2769, 0.2825, 0.9099], ["Si", 0.6614, 0.2375, 0.7423], ["N", 0.6451, 0.3278, 0.6541], ["O", 0.6884, 0.2849, 0.829], ["O", 0.364, 0.6793, 0.6515], ["Si", 0.9711, 0.2589, 0.8852], ["N", 0.4041, 0.3785, 0.712], ["O", 0.571, 0.8369, 0.7591], ["O", 0.3349, 0.353, 0.7689], ["Ti", 0.6848, 0.1055, 0.6786], ["O", 0.1538, 0.828, 0.8793], ["O", 0.6428, 0.5566, 0.8946], ["O", 0.1234, 0.9784, 0.917], ["O", 0.0541, 0.2934, 0.7802], ["Si", 0.4028, 0.2889, 0.7446], ["O", 0.7395, 0.5335, 0.7892], ["N", 0.9681, 0.134, 0.9107], ["O", 0.8891, 0.7368, 0.7506], ["O", 0.8281, 0.6498, 0.6492], ["O", 0.3727, 0.2403, 0.8545], ["Si", 0.5017, 0.6933, 0.8786], ["Si", 0.0733, 0.9708, 0.6726], ["O", 0.1874, 0.1669, 0.8094], ["Si", 0.06, 0.9095, 0.8833], ["O", 0.5133, 0.0406, 0.9669], ["Si", 0.9754, 0.3911, 0.7758], ["Ti", 0.803, 0.4751, 0.8195], ["O", 0.1738, 0.4588, 0.7053], ["O", 0.1909, 0.3438, 0.6504], ["O", 0.3489, 0.1839, 0.6484], ["O", 0.994, 0.4874, 0.9633], ["Ti", 0.1582, 0.6087, 0.7196], ["O", 0.2042, 0.6221, 0.8472], ["Si", 0.4806, 0.1721, 0.6642], ["Si", 0.5123, 0.6833, 0.6637], ["N", 0.648, 0.76, 0.8571], ["Ti", 0.4782, 0.159, 0.9418], ["O", 0.1546, 0.8951, 0.6531], ["Si", 0.0083, 0.5168, 0.9274], ["Si", 0.2081, 0.3127, 0.7931], ["O", 0.5391, 0.3156, 0.9146], ["Si", 0.5285, 0.8144, 0.7234], ["Ti", 0.3544, 0.9927, 0.7306], ["O", 0.4294, 0.8054, 0.8786], ["O", 0.7965, 0.6368, 0.9625], ["O", 0.5507, 0.0558, 0.8612], ["O", 0.4221, 0.1092, 0.6977], ["O", 0.7313, 0.7768, 0.7937], ["O", 0.3007, 0.1131, 0.7477], ["O", 0.9611, 0.4899, 0.6522], ["O", 0.329, 0.1621, 0.9633], ["O", 0.9763, 0.9945, 0.6481], ["Si", 0.2407, 0.1013, 0.8361], ["O", 0.6535, 0.3352, 0.9631], ["O", 0.9766, 0.8561, 0.6981], ["Ti", 0.8086, 0.5028, 0.6735], ["O", 0.8189, 0.1513, 0.9644], ["O", 0.6639, 0.0013, 0.9122], ["O", 0.5251, 0.7021, 0.9156], ["O", 0.8053, 0.6007, 0.8477], ["Ti", 0.6153, 0.8586, 0.7993], ["Ti", 0.2145, 0.8545, 0.9219], ["N", 0.3762, 0.518, 0.8718], ["O", 0.1589, 0.661, 0.9212], ["O", 0.9714, 0.008, 0.9627], ["O", 0.268, 0.4505, 0.8154], ["O", 0.6002, 0.5951, 0.7492], ["O", 0.8269, 0.1586, 0.6509], ["O", 0.6554, 0.8274, 0.9644], ["O", 0.5329, 0.0693, 0.7491], ["O", 0.5717, 0.3234, 0.7492], ["O", 0.6397, 0.9608, 0.705], ["Si", 0.7414, 0.6648, 0.7704], ["O", 0.8887, 0.8045, 0.8877], ["Ti", 0.7009, 0.4977, 0.9314], ["Ti", 0.228, 0.3236, 0.6892], ["Ti", 0.1319, 0.1614, 0.9339], ["O", 0.3652, 0.6781, 0.9644], ["O", 0.5037, 0.5352, 0.6499], ["O", 0.8095, 0.2982, 0.7625], ["O", 0.6973, 0.5383, 0.7004], ["Si", 0.9935, 0.756, 0.7229], ["N", 0.408, 1.0, 0.9143], ["Si", 0.5065, 0.6809, 0.9502], ["O", 0.9777, 0.6071, 0.7067], ["O", 0.7064, 0.0448, 0.8144], ["O", 0.0854, 0.5304, 0.755]]}, "structure_after_r2scan": {"lattice_angstrom": [[9.228, 5.328, 0.0], [-9.228, 5.328, 0.0], [0.0, 0.0, 44.666]], "sites_fractional": [["Si", 0.9955, 0.4991, 0.6158], ["Si", 0.1657, 0.8462, 0.6164], ["Si", 0.9953, 0.9987, 0.6122], ["Si", 0.1716, 0.3359, 0.6142], ["Si", 0.3368, 0.6706, 0.6149], ["Si", 0.3362, 0.171, 0.612], ["Si", 0.5017, 0.5052, 0.6128], ["Si", 0.6673, 0.8347, 0.6123], ["Si", 0.5056, 0.0054, 0.6138], ["Si", 0.6658, 0.3346, 0.6141], ["Si", 0.8335, 0.6649, 0.6125], ["Si", 0.8346, 0.1679, 0.6139], ["C", 0.1668, 0.6725, 0.604], ["C", 0.3354, 0.0025, 0.5999], ["C", 0.1663, 0.1667, 0.5998], ["C", 0.3339, 0.5036, 0.5993], ["C", 0.5005, 0.8363, 0.5995], ["C", 0.5012, 0.3384, 0.5992], ["C", 0.6689, 0.6691, 0.5988], ["C", 0.832, 0.0016, 0.599], ["C", 0.6702, 0.1706, 0.5991], ["C", 0.8326, 0.4988, 0.5989], ["C", 0.9992, 0.8341, 0.5992], ["C", 0.0032, 0.3357, 0.6011], ["Si", 0.1667, 0.6681, 0.5588], ["Si", 0.3334, 0.9996, 0.5575], ["Si", 0.1667, 0.1667, 0.5573], ["Si", 0.3332, 0.5006, 0.5573], ["Si", 0.4998, 0.834, 0.5573], ["Si", 0.5007, 0.3346, 0.5571], ["Si", 0.6671, 0.6669, 0.5569], ["Si", 0.8326, 0.0, 0.5569], ["Si", 0.6676, 0.1676, 0.5573], ["Si", 0.8328, 0.4989, 0.5572], ["Si", 0.0001, 0.833, 0.5572], ["Si", 0.0004, 0.3338, 0.558], ["C", 0.1667, 0.5, 0.5432], ["C", 0.3333, 0.8333, 0.5432], ["C", 0.1667, 1.0, 0.5432], ["C", 0.3333, 0.3333, 0.5432], ["C", 0.5, 0.6667, 0.5432], ["C", 0.5, 0.1667, 0.5432], ["C", 0.6667, 0.5, 0.5432], ["C", 0.8333, 0.8333, 0.5432], ["C", 0.6667, 1.0, 0.5432], ["C", 0.8333, 0.3333, 0.5432], ["C", 0.0, 0.6667, 0.5432], ["C", 0.0, 0.1667, 0.5432], ["Si", 0.1667, 0.5, 0.5008], ["Si", 0.3333, 0.8333, 0.5008], ["Si", 0.1667, 1.0, 0.5008], ["Si", 0.3333, 0.3333, 0.5008], ["Si", 0.5, 0.6667, 0.5008], ["Si", 0.5, 0.1667, 0.5008], ["Si", 0.6667, 0.5, 0.5008], ["Si", 0.8333, 0.8333, 0.5008], ["Si", 0.6667, 1.0, 0.5008], ["Si", 0.8333, 0.3333, 0.5008], ["Si", 0.0, 0.6667, 0.5008], ["Si", 0.0, 0.1667, 0.5008], ["C", 0.1667, 0.6667, 0.4867], ["C", 0.3333, 0.0, 0.4867], ["C", 0.1667, 0.1667, 0.4867], ["C", 0.3333, 0.5, 0.4867], ["C", 0.5, 0.8333, 0.4867], ["C", 0.5, 0.3333, 0.4867], ["C", 0.6667, 0.6667, 0.4867], ["C", 0.8333, 0.0, 0.4867], ["C", 0.6667, 0.1667, 0.4867], ["C", 0.8333, 0.5, 0.4867], ["C", 0.0, 0.8333, 0.4867], ["C", 0.0, 0.3333, 0.4867], ["Si", 0.1667, 0.6667, 0.4444], ["Si", 0.3333, 0.0, 0.4444], ["Si", 0.1667, 0.1667, 0.4444], ["Si", 0.3333, 0.5, 0.4444], ["Si", 0.5, 0.8333, 0.4444], ["Si", 0.5, 0.3333, 0.4444], ["Si", 0.6667, 0.6667, 0.4444], ["Si", 0.8333, 0.0, 0.4444], ["Si", 0.6667, 0.1667, 0.4444], ["Si", 0.8333, 0.5, 0.4444], ["Si", 0.0, 0.8333, 0.4444], ["Si", 0.0, 0.3333, 0.4444], ["C", 1.0, 0.5, 0.4305], ["C", 0.1667, 0.8333, 0.4305], ["C", 0.0, 0.0, 0.4305], ["C", 0.1667, 0.3333, 0.4305], ["C", 0.3333, 0.6667, 0.4305], ["C", 0.3333, 0.1667, 0.4305], ["C", 0.5, 0.5, 0.4305], ["C", 0.6667, 0.8333, 0.4305], ["C", 0.5, 1.0, 0.4305], ["C", 0.6667, 0.3333, 0.4305], ["C", 0.8333, 0.6667, 0.4305], ["C", 0.8333, 0.1667, 0.4305], ["Si", 1.0, 0.5, 0.3881], ["Si", 0.1667, 0.8333, 0.3881], ["Si", 0.0, 0.0, 0.3881], ["Si", 0.1667, 0.3333, 0.3881], ["Si", 0.3333, 0.6667, 0.3881], ["Si", 0.3333, 0.1667, 0.3881], ["Si", 0.5, 0.5, 0.3881], ["Si", 0.6667, 0.8333, 0.3881], ["Si", 0.5, 1.0, 0.3881], ["Si", 0.6667, 0.3333, 0.3881], ["Si", 0.8333, 0.6667, 0.3881], ["Si", 0.8333, 0.1667, 0.3881], ["C", 0.1667, 0.6667, 0.3739], ["C", 0.3333, 0.0, 0.3739], ["C", 0.1667, 0.1667, 0.3739], ["C", 0.3333, 0.5, 0.3739], ["C", 0.5, 0.8333, 0.3739], ["C", 0.5, 0.3333, 0.3739], ["C", 0.6667, 0.6667, 0.3739], ["C", 0.8333, 0.0, 0.3739], ["C", 0.6667, 0.1667, 0.3739], ["C", 0.8333, 0.5, 0.3739], ["C", 0.0, 0.8333, 0.3739], ["C", 0.0, 0.3333, 0.3739], ["H", 0.1667, 0.6667, 0.35], ["H", 0.3333, 0.0, 0.35], ["H", 0.1667, 0.1667, 0.35], ["H", 0.3333, 0.5, 0.35], ["H", 0.5, 0.8333, 0.35], ["H", 0.5, 0.3333, 0.35], ["H", 0.6667, 0.6667, 0.35], ["H", 0.8333, 0.0, 0.35], ["H", 0.6667, 0.1667, 0.35], ["H", 0.8333, 0.5, 0.35], ["H", 0.0, 0.8333, 0.35], ["H", 0.0, 0.3333, 0.35], ["Si", 0.9996, 0.4954, 0.9992], ["Si", 0.1673, 0.8328, 0.9987], ["Si", 0.9935, 0.9962, 0.9992], ["Si", 0.1642, 0.3255, 0.9986], ["Si", 0.3353, 0.6664, 0.0002], ["Si", 0.3294, 0.1618, 0.0004], ["Si", 0.4984, 0.5004, 0.0001], ["Si", 0.6655, 0.8322, 0.0022], ["Si", 0.5014, 0.004, 0.0019], ["Si", 0.666, 0.332, 0.9998], ["Si", 0.8269, 0.6591, 0.9981], ["Si", 0.8307, 0.1646, 0.0005], ["C", 0.1665, 0.6647, 0.0126], ["C", 0.3313, 0.9981, 0.0148], ["C", 0.163, 0.1607, 0.0138], ["C", 0.33, 0.4961, 0.0134], ["C", 0.4996, 0.8343, 0.0146], ["C", 0.4978, 0.3324, 0.013], ["C", 0.6654, 0.6648, 0.0145], ["C", 0.8308, 0.9982, 0.0146], ["C", 0.6685, 0.1691, 0.0151], ["C", 0.8334, 0.4978, 0.0132], ["C", 0.996, 0.8291, 0.0117], ["C", 0.0, 0.3302, 0.0134], ["Si", 0.1667, 0.6663, 0.0557], ["Si", 0.3324, 0.9995, 0.0565], ["Si", 0.1658, 0.1652, 0.0562], ["Si", 0.3322, 0.4987, 0.056], ["Si", 0.4998, 0.8336, 0.0567], ["Si", 0.4995, 0.3333, 0.056], ["Si", 0.6667, 0.6662, 0.0565], ["Si", 0.833, 0.9997, 0.0567], ["Si", 0.6676, 0.1678, 0.0568], ["Si", 0.8334, 0.4995, 0.0559], ["Si", 0.999, 0.8323, 0.0553], ["Si", 0.0001, 0.3327, 0.0559], ["C", 0.1667, 0.5, 0.0703], ["C", 0.3333, 0.8333, 0.0703], ["C", 0.1667, 1.0, 0.0703], ["C", 0.3333, 0.3333, 0.0703], ["C", 0.5, 0.6667, 0.0703], ["C", 0.5, 0.1667, 0.0703], ["C", 0.6667, 0.5, 0.0703], ["C", 0.8333, 0.8333, 0.0703], ["C", 0.6667, 1.0, 0.0703], ["C", 0.8333, 0.3333, 0.0703], ["C", 0.0, 0.6667, 0.0703], ["C", 0.0, 0.1667, 0.0703], ["Si", 0.1667, 0.5, 0.1127], ["Si", 0.3333, 0.8333, 0.1127], ["Si", 0.1667, 1.0, 0.1127], ["Si", 0.3333, 0.3333, 0.1127], ["Si", 0.5, 0.6667, 0.1127], ["Si", 0.5, 0.1667, 0.1127], ["Si", 0.6667, 0.5, 0.1127], ["Si", 0.8333, 0.8333, 0.1127], ["Si", 0.6667, 1.0, 0.1127], ["Si", 0.8333, 0.3333, 0.1127], ["Si", 0.0, 0.6667, 0.1127], ["Si", 0.0, 0.1667, 0.1127], ["C", 0.1667, 0.6667, 0.1269], ["C", 0.3333, 0.0, 0.1269], ["C", 0.1667, 0.1667, 0.1269], ["C", 0.3333, 0.5, 0.1269], ["C", 0.5, 0.8333, 0.1269], ["C", 0.5, 0.3333, 0.1269], ["C", 0.6667, 0.6667, 0.1269], ["C", 0.8333, 0.0, 0.1269], ["C", 0.6667, 0.1667, 0.1269], ["C", 0.8333, 0.5, 0.1269], ["C", 0.0, 0.8333, 0.1269], ["C", 0.0, 0.3333, 0.1269], ["Si", 0.1667, 0.6667, 0.1691], ["Si", 0.3333, 0.0, 0.1691], ["Si", 0.1667, 0.1667, 0.1691], ["Si", 0.3333, 0.5, 0.1691], ["Si", 0.5, 0.8333, 0.1691], ["Si", 0.5, 0.3333, 0.1691], ["Si", 0.6667, 0.6667, 0.1691], ["Si", 0.8333, 0.0, 0.1691], ["Si", 0.6667, 0.1667, 0.1691], ["Si", 0.8333, 0.5, 0.1691], ["Si", 0.0, 0.8333, 0.1691], ["Si", 0.0, 0.3333, 0.1691], ["C", 1.0, 0.5, 0.1831], ["C", 0.1667, 0.8333, 0.1831], ["C", 0.0, 0.0, 0.1831], ["C", 0.1667, 0.3333, 0.1831], ["C", 0.3333, 0.6667, 0.1831], ["C", 0.3333, 0.1667, 0.1831], ["C", 0.5, 0.5, 0.1831], ["C", 0.6667, 0.8333, 0.1831], ["C", 0.5, 1.0, 0.1831], ["C", 0.6667, 0.3333, 0.1831], ["C", 0.8333, 0.6667, 0.1831], ["C", 0.8333, 0.1667, 0.1831], ["Si", 1.0, 0.5, 0.2255], ["Si", 0.1667, 0.8333, 0.2255], ["Si", 0.0, 0.0, 0.2255], ["Si", 0.1667, 0.3333, 0.2255], ["Si", 0.3333, 0.6667, 0.2255], ["Si", 0.3333, 0.1667, 0.2255], ["Si", 0.5, 0.5, 0.2255], ["Si", 0.6667, 0.8333, 0.2255], ["Si", 0.5, 1.0, 0.2255], ["Si", 0.6667, 0.3333, 0.2255], ["Si", 0.8333, 0.6667, 0.2255], ["Si", 0.8333, 0.1667, 0.2255], ["C", 0.1667, 0.6667, 0.2396], ["C", 0.3333, 0.0, 0.2396], ["C", 0.1667, 0.1667, 0.2396], ["C", 0.3333, 0.5, 0.2396], ["C", 0.5, 0.8333, 0.2396], ["C", 0.5, 0.3333, 0.2396], ["C", 0.6667, 0.6667, 0.2396], ["C", 0.8333, 0.0, 0.2396], ["C", 0.6667, 0.1667, 0.2396], ["C", 0.8333, 0.5, 0.2396], ["C", 0.0, 0.8333, 0.2396], ["C", 0.0, 0.3333, 0.2396], ["H", 0.1667, 0.6667, 0.2636], ["H", 0.3333, 0.0, 0.2636], ["H", 0.1667, 0.1667, 0.2636], ["H", 0.3333, 0.5, 0.2636], ["H", 0.5, 0.8333, 0.2636], ["H", 0.5, 0.3333, 0.2636], ["H", 0.6667, 0.6667, 0.2636], ["H", 0.8333, 0.0, 0.2636], ["H", 0.6667, 0.1667, 0.2636], ["H", 0.8333, 0.5, 0.2636], ["H", 0.0, 0.8333, 0.2636], ["H", 0.0, 0.3333, 0.2636], ["O", 0.1052, 0.3166, 0.8608], ["Si", 0.7491, 0.6715, 0.8677], ["O", 0.8689, 0.5126, 0.9164], ["O", 0.7204, 0.2328, 0.7064], ["Ti", 0.4324, 0.3574, 0.8844], ["O", 0.002, 0.3767, 0.9079], ["O", 0.5073, 0.528, 0.9627], ["Si", 0.7044, 0.1315, 0.8407], ["O", 0.6512, 0.8207, 0.6492], ["O", 0.1678, 0.8117, 0.7332], ["O", 0.2861, 0.9584, 0.8288], ["O", 0.1531, 0.1177, 0.6911], ["Si", 0.526, 0.9603, 0.8932], ["O", 0.1812, 0.8418, 0.9627], ["Ti", 0.3184, 0.8047, 0.8422], ["N", 0.533, 0.6661, 0.7018], ["O", 0.3657, 0.7679, 0.7228], ["Si", 0.2394, 0.4678, 0.8484], ["O", 0.8322, 0.1897, 0.8654], ["N", 0.5234, 0.034, 0.6522], ["O", 0.104, 0.0175, 0.8575], ["O", 0.1631, 0.2998, 0.9625], ["Si", 0.5683, 0.5342, 0.7145], ["Ti", 0.8172, 0.0196, 0.9376], ["O", 0.9647, 0.4396, 0.8072], ["O", 0.4417, 0.7998, 0.8168], ["O", 0.2795, 0.2673, 0.9091], ["Si", 0.6681, 0.2211, 0.7417], ["N", 0.6492, 0.327, 0.6535], ["O", 0.6884, 0.2643, 0.8273], ["O", 0.3674, 0.6744, 0.6517], ["Si", 0.9774, 0.2487, 0.8853], ["N", 0.4127, 0.3654, 0.7115], ["O", 0.5781, 0.8192, 0.7605], ["O", 0.3428, 0.3396, 0.7682], ["Ti", 0.6871, 0.0858, 0.6785], ["O", 0.1521, 0.8129, 0.8796], ["O", 0.6475, 0.5445, 0.8941], ["O", 0.1242, 0.9674, 0.9166], ["O", 0.0618, 0.2752, 0.7792], ["Si", 0.4109, 0.2749, 0.7441], ["O", 0.7528, 0.5155, 0.788], ["N", 0.9716, 0.1232, 0.9108], ["O", 0.8964, 0.7241, 0.7504], ["O", 0.8316, 0.6465, 0.6489], ["O", 0.3791, 0.2272, 0.8541], ["Si", 0.506, 0.6804, 0.8786], ["Si", 0.0767, 0.9615, 0.6726], ["O", 0.1979, 0.1496, 0.8082], ["Si", 0.0616, 0.8979, 0.8831], ["O", 0.513, 0.0331, 0.9663], ["Si", 0.9816, 0.3721, 0.7757], ["Ti", 0.8085, 0.4561, 0.8195], ["O", 0.1817, 0.4491, 0.7054], ["O", 0.1949, 0.3371, 0.6505], ["O", 0.3562, 0.1784, 0.6488], ["O", 0.997, 0.4809, 0.963], ["Ti", 0.1649, 0.596, 0.7205], ["O", 0.2097, 0.6058, 0.8465], ["Si", 0.4895, 0.1691, 0.6648], ["Si", 0.5144, 0.676, 0.6642], ["N", 0.6479, 0.7424, 0.8556], ["Ti", 0.4772, 0.1502, 0.9414], ["O", 0.1588, 0.8896, 0.6526], ["Si", 0.0132, 0.5069, 0.9272], ["Si", 0.2155, 0.2954, 0.7926], ["O", 0.5443, 0.3054, 0.9138], ["Si", 0.5341, 0.7998, 0.7249], ["Ti", 0.3608, 0.9794, 0.7305], ["O", 0.4323, 0.7916, 0.8788], ["O", 0.7976, 0.6302, 0.9619], ["O", 0.5574, 0.0398, 0.8608], ["O", 0.4266, 0.0963, 0.6977], ["O", 0.7419, 0.7593, 0.7942], ["O", 0.3077, 0.0995, 0.7475], ["O", 0.9649, 0.4853, 0.6516], ["O", 0.3276, 0.155, 0.9628], ["O", 0.9785, 0.9861, 0.6485], ["Si", 0.2474, 0.0863, 0.8361], ["O", 0.6527, 0.3282, 0.9626], ["O", 0.9838, 0.8444, 0.698], ["Ti", 0.8138, 0.4982, 0.6724], ["O", 0.8207, 0.1492, 0.9638], ["O", 0.6666, 0.9881, 0.9121], ["O", 0.5315, 0.6899, 0.9153], ["O", 0.8072, 0.5841, 0.8469], ["Ti", 0.6254, 0.8404, 0.801], ["Ti", 0.2161, 0.8433, 0.9218], ["N", 0.382, 0.5048, 0.8714], ["O", 0.1637, 0.6515, 0.9209], ["O", 0.9733, 0.0027, 0.9625], ["O", 0.2733, 0.4319, 0.8152], ["O", 0.6078, 0.5802, 0.7496], ["O", 0.8301, 0.1531, 0.6507], ["O", 0.6573, 0.8219, 0.9641], ["O", 0.5401, 0.0538, 0.7488], ["O", 0.5795, 0.308, 0.7483], ["O", 0.6438, 0.9443, 0.7059], ["Si", 0.7501, 0.6485, 0.7706], ["O", 0.8898, 0.7934, 0.8863], ["Ti", 0.7062, 0.4889, 0.9313], ["Ti", 0.2357, 0.3144, 0.6889], ["Ti", 0.1376, 0.1544, 0.9345], ["O", 0.3691, 0.6749, 0.9638], ["O", 0.5061, 0.5299, 0.6497], ["O", 0.8187, 0.2803, 0.7609], ["O", 0.7062, 0.5309, 0.7006], ["Si", 0.0006, 0.7434, 0.7227], ["N", 0.4102, 0.9915, 0.9133], ["Si", 0.5097, 0.675, 0.95], ["O", 0.9854, 0.5951, 0.7066], ["O", 0.7177, 0.0286, 0.8152], ["O", 0.0901, 0.5152, 0.7557]]}, "definitions": "The barrier for holes is the channel's valence edge less the insulator's, and that for electrons is the insulator's conduction edge less the channel's. By our own rule, the glass's valence edge passes over one filled level for every 20 anions, which in oxides usually puts it 0.2 to 0.7 eV under the highest, and with nitrogen can put it further. Its conduction edge passes over up to as many empty levels that are spread over fewer than ten atoms.", "run_times": ["r²SCAN and HSE06 on the channel's crystal (8 atoms): 8 s on 16 vCPUs (Intel Xeon).", "melt, quench and vibrations of the glass with PET-MAD, 6 runs (116 atoms): 1,697 to 2,317 s each on 4 vCPUs (AMD EPYC, Intel Xeon).", "r²SCAN relaxation of the glass in the DFT code, 6 runs (116 atoms): 208 to 825 s each on 16 vCPUs (AMD EPYC, Intel Xeon).", "levels of the glass in the DFT code, once with HSE06 and twice with dielectric-dependent PBE0, 6 runs (116 atoms): 332 to 835 s each on 16 vCPUs (AMD EPYC, Intel Xeon).", "melt and quench of the insulator on the channel with PET-MAD, 10 runs (281 atoms): 696 to 1,962 s each on 16 vCPUs (AMD EPYC, Intel Xeon).", "r²SCAN relaxation of the stack in the DFT code, 10 runs (377 atoms): 299 to 570 s each on 16 vCPUs (Intel Xeon)."]}